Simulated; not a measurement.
{"formula": "RaVF6", "space_group": "C2/m", "property": "refractive index and optical absorption", "method": {"name": "r²SCAN+U by independent particles, moved to HSE06's gap, without excitons, local fields, phonons or spin–orbit coupling", "program": "dft", "known_error": "We have no test on magnets, and in our tests on 54 other crystals with direct gaps over 1.2 eV, it missed the refractive index measured below the gap by 3% on average."}, "notes": ["The onsets share the error of HSE06's gap. In our tests on 44 magnetic insulators of 3d metals, HSE06 missed the measured gap, mostly an edge of absorption, by 0.7 eV on average, and was usually too wide.", "Coordinates of k are in the reciprocal axes of the conventional cell.", "The remaining notes are on the crystal's structure and ground state.", "Nearly all the compounds of Ra from which the hull is built are copies of like elements' compounds, so a missing competing phase is likelier than usual.", "In our tests on five chlorides and bromides, the gap in r²SCAN with a U was up to 1.5 eV too narrow. We have tested no fluoride, whose gap may be several eV too narrow.", "r²SCAN+U can choose the wrong magnetic order, or give one to a crystal that really has none.", "A U can give moments to a compound with one d electron that really has none, as it does the metal SrVO₃, and VO₂, whose ions really pair.", "With a U, an order of the d orbitals can distort a crystal far more than it really does."], "caution": "Some of these results are doubtful; see the notes after them.", "structure": {"cell": {"a": 6.563, "b": 7.573, "c": 4.913, "beta": 102.5}, "sites": [["Ra", "2a", 0, 0, 0], ["V", "2d", 0, 0.5, 0.5], ["F", "4i", 0.2338, 0, 0.5776], ["F", "8j", 0.0918, 0.3286, 0.7628]], "relaxed_in": "r²SCAN+U (U = 1 eV on V)", "starting_structure": "a calculated one, made by putting other elements into a structure from the Materials Project or the Crystallography Open Database, with its cell estimated from like compounds, by learned potentials and a fit to DFT's volumes"}, "values": {"refractive_index_at_long_wavelengths": 1.6, "electronic_permittivity": 2.58, "refractive_index_at_589_nm": 1.62, "refractive_index_at_589_nm_by_polarisation": {"at 31° from a": 1.61, "along b": 1.62, "at 44° from c": 1.64}, "birefringence_at_long_wavelengths": 0.032, "birefringence_at_589_nm": 0.034, "abbe_number": 48, "onset_of_direct_absorption_at_1_per_μm_eV": 3.39, "onset_above_band_gap_eV": 0.15, "onset_of_direct_absorption_at_10_per_μm_eV": 6.21, "direct_absorption_at_589_nm_per_μm": 0, "efficiency_of_an_ideal_solar_cell_0.5_μm_thick_by_direct_absorption_percent": 0.6}, "ground_state": {"method": "r²SCAN+U", "program": "dft", "energy_above_hull_meV_per_atom": 0, "magnetic_order": "ferromagnetic", "kind_of_order_is_decided_in_this_method": false}, "notes_on_the_results": {"notes": ["Every transition is moved up by 1.90 eV, which makes the least direct gap 3.33 eV, as in HSE06. The band gap in HSE06 is 3.24 eV, and without phonons nothing is absorbed between the two.", "The transition across r²SCAN+U's least direct gap, at the zone-boundary point k = (0, 0, 0.5), is forbidden or nearly so: its Kane energy 2|p|²/m is under 0.01 eV. No transition at that point up to 3.0 eV higher has a mean Kane energy of 1 eV.", "Some polarisation reaches 1 per μm at 3.36 eV, but from 3.56 to 5.87 eV none does, and only at 6.14 eV do they all. The first polarisation lies along c and the last at 46° from a, 58° apart. In between, the strongest absorption falls back to 0.00 per μm, at 3.81 eV.", "Up to 10 eV, the mean ε₂, smoothed by 0.1 eV, has peaks of 2.3 at 7.0 eV and 1.8 at 7.7 eV.", "The shift exceeds the gap that it corrects, so the strength of the absorption near the edge is uncertain. Where that absorption is strong, the index is uncertain too, even at long wavelengths. In a magnet one shift for all transitions is crude, and those within an ion's own shell, which colour many such crystals, are missing.", "A weaker band lies below the main absorption, and the onset at 1 per μm may be either's.", "The remaining notes are on the crystal's structure and ground state.", "The crystal's structure is within 0.1 Å of space group R-3m.", "The crystal's relaxation began in space group R-3m with 8 atoms in the primitive cell, and didn't keep that symmetry.", "The magnetic order is undecided, since the lowest states are too close to rank with confidence.", "The gap depends on the order: in r²SCAN+U and on the same k-points, another state, with opposed spins and no net moment, has a gap that is 0.09 eV wider."]}, "run_times": {"this_property": ["HSE06 single point with band energies (8 atoms, 75 k-points, bands at 5 k-points, spin-polarised): 48 s on 16 vCPUs (Intel Xeon).", "r²SCAN+U single point with independent-particle optics, 2 runs (8 atoms, 320 k-points, spin-polarised): 34 s (1 k-point for the optics, 22 empty bands) and 2.6 min (36 empty bands, k·p interpolation between the k-points) on 16 vCPUs (Intel Xeon).", "Together these used 64 vCPU-minutes."]}}